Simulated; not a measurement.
{"formula": "Rb2Ni2NpS4", "space_group": "C2/m", "property": "band gap", "method": {"name": "HSE06, without phonons or spin–orbit coupling", "program": "dft"}, "notes": ["HSE06 exaggerates a metal's splitting of the spins, and can make a half-metal of one that really has no such gap, or no moments.", "The calculation keeps the crystal's symmetry, so it could miss a gap that needs orbitals or charges to order, or atoms to pair.", "The remaining notes are on the crystal's structure and ground state.", "A partly filled 5f shell has several states in r²SCAN, and a calculation can end in one that is up to 0.1 eV per atom above the lowest, with another gap and another ranking of the magnetic orders. In our tests, r²SCAN's volumes for metals with moments on uranium, plutonium or americium ran from 6% too small to 15% too large.", "The ground state's moments on neptunium are the spins alone, without the orbital moments that spin–orbit coupling brings. The real moments on neptunium, and their order, may be quite different, and in many such metals they vanish.", "DFT can miss strong correlation in the 5f bands of neptunium, so the real states at the Fermi level may be quite different.", "r²SCAN can give a metal moments that are too large, or that the real one lacks, and can choose the wrong order."], "caution": "Some of these results are doubtful; see the notes after them.", "values": {"band_gap_eV": 0.0, "gap_of_one_spin_eV": 2.93}, "structure": {"cell": {"a": 14.509, "b": 3.902, "c": 7.878, "beta": 109.89}, "sites": [["Rb", "4i", 0.1344, 0, 0.5544], ["Ni", "4i", 0.3143, 0, 0.0144], ["Np", "2a", 0, 0, 0], ["S", "4i", 0.1994, 0, 0.1578], ["S", "4i", 0.4711, 0, 0.222]], "relaxed_in": "r²SCAN", "starting_structure": "a calculated one from the Alexandria database"}, "ground_state": {"method": "r²SCAN", "program": "dft", "energy_above_hull_meV_per_atom": 28, "band_gap_eV": 0.0, "band_gap_with_spin_orbit_eV": 0.0, "magnetic_order": "ferrimagnetic", "kind_of_order_is_decided_in_this_method": false}, "notes_on_the_results": {"notes": ["It is a half-metal in HSE06: the minority spin has a gap of 2.93 eV, with the Fermi level about 1.0 eV above the gap's lower edge.", "In r²SCAN it is a half-metal too.", "The remaining notes are on the crystal's structure and ground state.", "The magnetic order is undecided, since the lowest states are too close to rank with confidence.", "The gap depends on the order: in r²SCAN and on the same k-points, another state, with opposed spins and no net moment, has a gap of 0.57 eV."], "on_the_method": {"known_error": "In our tests HSE06 and r²SCAN disagreed on which magnets are half-metals, as on Co₂MnSi and Co₂FeSi, and we have no test of one spin's gap against measurement."}}, "run_times": {"this_property": ["HSE06 single point with band energies (9 atoms, 80 k-points, bands at 15 k-points, spin-polarised): 45 min on 16 vCPUs (Intel Xeon).", "PBEsol+U single point, 3 runs (9 atoms, 16 k-points, spin-polarised): 8 to 13 s each on 4 vCPUs (AMD EPYC), summing to 30 s.", "PBEsol+U search for the lowest filling of the orbitals (9 atoms, 16 k-points, spin-polarised, light settings): 32 s on 4 vCPUs (AMD EPYC).", "HSE06 single point with band energies, with its SCF unconverged, 6 runs (9 atoms, 80 k-points, bands at 15 k-points, spin-polarised): 56 s to 2.0 min each on 16 vCPUs, summing to 8.3 min.", "Together these used 14 vCPU-hours."]}}